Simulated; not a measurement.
{"formula": "Sr2PdCu4Ga3", "space_group": "P-4m2", "property": "plasma frequency and Fermi velocity", "method": {"name": "r²SCAN", "program": "The DFT code and BoltzTraP2 26.3.1", "known_error": "In our tests on 28 metals, its plasma frequencies missed the measured ones by 13% in the median and were mostly too high, most of all in the magnets Fe and FeSn, at 1.7 and 2.6 times the measured."}, "notes": ["BoltzTraP2 interpolated the bands from 276 irreducible k-points. The sums over the Fermi surface are at 300 K, without spin–orbit coupling. The plasma frequency is Drude's, unscreened. All electrons are taken to have one mean free path λ, which isn't calculated. Correlations that make electrons heavier are left out."], "structure": {"cell": {"a": 4.275, "c": 10.206}, "sites": [["Sr", "2g", 0, 0.5, 0.2484], ["Pd", "1a", 0, 0, 0], ["Cu", "1c", 0.5, 0.5, 0.5], ["Cu", "1d", 0, 0, 0.5], ["Cu", "2g", 0, 0.5, 0.8636], ["Ga", "1b", 0.5, 0.5, 0], ["Ga", "2g", 0, 0.5, 0.6177]], "relaxed_in": "r²SCAN", "starting_structure": "a calculated one from the Alexandria database"}, "values": {"plasma_frequency_eV": 5.08, "rms_fermi_velocity_1e5_m_per_s": 6.5, "resistivity_times_mean_free_path_1e-16_ohm_m2": 12.8, "lowest_plasma_frequency_eV": 3.93, "highest_plasma_frequency_eV": 5.57, "resistivity_times_mean_free_path_along_best_axis_1e-16_ohm_m2": 10.5, "resistivity_times_mean_free_path_along_worst_axis_1e-16_ohm_m2": 22.5}, "ground_state": {"method": "r²SCAN", "program": "dft", "energy_above_hull_meV_per_atom": 93, "magnetic_order": "none"}, "notes_on_the_results": {"notes": ["The plasma frequency is 5.57 eV in the ab plane and 3.93 along c, with a root mean square of 5.08. On their own k-mesh, these sums have 0.44 states per eV and atom at the Fermi level.", "The resistivity times λ is 10.5 × 10⁻¹⁶ Ω m² in the ab plane and 22.5 along c, with a harmonic mean of 12.8."]}, "run_times": {"this_property": ["r²SCAN single point with band energies (10 atoms, 256 k-points, bands at 50 k-points): 82 s on 4 vCPUs (Intel Xeon).", "r²SCAN single point with band energies, 4 runs (10 atoms, 256 k-points): from 16 s (bands at 126 k-points) to 33 s (bands at 320 k-points) on 16 vCPUs (AMD EPYC), summing to 1.7 min.", "BoltzTraP2, band interpolation and Boltzmann transport, 3 runs (10 atoms, 7 bands): from 6 s (126 irreducible k-points) to 8 s (276 irreducible k-points) on 4 vCPUs (AMD EPYC), summing to 22 s.", "Together these used 34 vCPU-minutes."]}}